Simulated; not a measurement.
{"formula": "Y2ZnTiO6", "space_group": "P2_1/c", "property": "refractive index and optical absorption", "method": {"name": "r²SCAN by independent particles, moved to HSE06's gap, without excitons, local fields, phonons or spin–orbit coupling", "program": "dft", "known_error": "In our tests on 54 crystals with direct gaps over 1.2 eV, it missed the refractive index measured below the gap by 3% on average, while Abbe numbers were about a quarter too high, and absorption near the edge was often only half the measured."}, "notes": ["The onsets share the error of HSE06's gap. In our tests on 35 oxides of early transition metals to which it gave over 4 eV, HSE06's gap was always wider than the measured one, mostly an edge of absorption, by 1.0 eV on average.", "Coordinates of k are in the reciprocal axes of the conventional cell.", "The remaining notes are on the crystal's structure and ground state.", "In a wide-gap oxide of Ti, V, Nb, Ta, Mo or W, the gap in r²SCAN is typically 0 to 15% below the measured edge of absorption, by our tests."], "structure": {"cell": {"a": 5.293, "b": 5.632, "c": 9.241, "beta": 124.3}, "sites": [["Y", "4e", 0.2281, 0.0705, 0.7477], ["Zn", "2a", 0, 0, 0], ["Ti", "2d", 0.5, 0, 0.5], ["O", "4e", 0.1444, 0.1843, 0.4441], ["O", "4e", 0.256, 0.7053, 0.4364], ["O", "4e", 0.3753, 0.0446, 0.258]], "relaxed_in": "r²SCAN", "starting_structure": "a calculated one from the Open Quantum Materials Database"}, "values": {"refractive_index_at_long_wavelengths": 2.1, "electronic_permittivity": 4.4, "refractive_index_at_589_nm": 2.14, "refractive_index_at_589_nm_by_polarisation": {"at 15° from c": 2.11, "at 19° from a": 2.15, "along b": 2.17}, "birefringence_at_long_wavelengths": 0.048, "birefringence_at_589_nm": 0.053, "abbe_number": 32, "onset_of_direct_absorption_at_1_per_μm_eV": 4.87, "onset_above_band_gap_eV": 0.05, "onset_of_direct_absorption_at_10_per_μm_eV": 5.09, "direct_absorption_at_589_nm_per_μm": 0, "efficiency_of_an_ideal_solar_cell_0.5_μm_thick_by_direct_absorption_percent": 0.0}, "ground_state": {"method": "r²SCAN", "program": "dft", "energy_above_hull_meV_per_atom": 24, "magnetic_order": "none"}, "notes_on_the_results": {"notes": ["Every transition is moved up by 1.33 eV, which makes the least direct gap 4.82 eV, as in HSE06. That is also its band gap, to within 0.02 eV.", "The transition across r²SCAN's least direct gap, at the zone-boundary point k = (0.5, 0, 0), is weak: its Kane energy 2|p|²/m is 0.68 eV, as a mean over polarisations. That is summed over the 3 transitions within about 0.03 eV of the lowest. The first transition at that point whose mean Kane energy is 1 eV or more lies 2.72 eV higher.", "Some polarisation reaches 1 per μm at 4.85 eV, and at 5.08 eV all of them do, a spread of 0.23 eV. The first polarisation lies at 23° from c and the last at 11° from a, 90° apart.", "Up to 12 eV, the mean ε₂, smoothed, has peaks of 3.6 at 5.4 eV, 3.9 at 6.3 eV and 6.2 at 9.5 eV."]}, "run_times": {"this_property": ["HSE06 single point with band energies (20 atoms, 24 k-points, bands at 7 k-points): 24 s on 16 vCPUs (AMD EPYC).", "r²SCAN single point with independent-particle optics, 2 runs (20 atoms, 72 k-points): 31 s (1 k-point for the optics, 60 empty bands) and 8.4 min (83 empty bands) on 4 vCPUs (AMD EPYC).", "Together these used 42 vCPU-minutes."]}}